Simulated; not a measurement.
{"property": "core-level binding energies and their shifts (XPS)", "molecule": "Ga(NEt2)3", "molecule_name": "tris(diethylamido)gallium", "structure_from": "One conformer of a single free molecule, which r²SCAN+rVV10 in our DFT code relaxed from the learned potential OrbMol's. Some such vapours are largely dimers, and some of these compounds may never have been made.", "series": ["Core levels of compounds of Ga, as free molecules, changing the ligands"], "definition": "A binding energy is the energy that takes one electron out of that atom's core shell, with the other electrons relaxed and the nuclei held, as in the main line of an X-ray photoelectron spectrum (XPS). It counts from the vacuum level. A shift is this line less the other, so that a positive one is a higher binding energy. Its initial-state part is the change in the depth of the shell's Kohn–Sham level without a hole, and its final-state part is the rest, which is negative where the hole is better screened. Satellites, multiplets and vibrations are left out.", "method": "Plane-wave PAW DFT in VASP 6.6.1, in r²SCAN, HSE06, RPBE and PBEsol, all on that one structure, with a cutoff of 450 eV, real-space projectors, Gaussian smearing of 0.05 eV and a cube 20 Å wide, with the Coulomb kernel cut off. The PAW files are Ga_d, C, N_GW and H. Each energy is the difference of two self-consistent total energies, with and without the hole (ΔSCF). The hole is spherical and has no spin, and the rest of the core is frozen. The runs have no spin. The electron leaves the molecule. With a hole the bands' fillings are held, with few or no empty bands, so VASP's warnings of too few bands and of their order are expected. The energy is minimised until a step gains under 3 meV, or for at most 40 steps (twice, if those still gain over 30), in PBEsol from the ground state's orbitals, and then in each other functional from the last one's. That aims at the state which grows out of the ground state, though where the hole pulls an empty level down, electrons can drift into it. Charges are Bader's, from critic2, and count the hole's own. They're only a rough guide to a shift, since a hole makes its atom's basin swell, and the border between two atoms of one element moves easily.", "scale": "The calculation gives only differences, so each functional is made to match one measured line of each element, which no shift depends on: Ga 2p3/2 at 1116.4 eV from the Fermi level in gallium (as given by the X-Ray Data Booklet), with HSE06 made to match r²SCAN on GaMe3 gas instead; C 1s at 290.84 eV in CH4 gas (as given by Wang and Chong, 2025); N 1s at 405.52 eV in NH3 gas (as given by Jana and Herbert, 2023). ", "known_errors": "Our lab check was on free molecules. r²SCAN missed 90 measured shifts between two gases or two atoms of one by 0.14 eV on average, or 7% of their mean size (HSE06 by 0.16 eV, RPBE by 0.21 eV and PBEsol by 0.17 eV), and by 0.8 at most, and had the right sign in 86 of the 86 of 0.2 eV or more. That met our own marks. It didn't cover all of this molecule's elements. The scale of Ga is set in a metallic crystal, and carries over to other materials less well. On such scales r²SCAN's binding energies of gases were off from measurements by -0.1 to +0.1 eV for Sn, -1.2 to -0.3 eV for Ti, -1.1 to -0.3 eV for Cr, +0.3 to +0.4 eV for Fe and +0.2 to +0.9 eV for Co (at most 0.3%), and no other element was tested. A distance between such a line and another element's has that error too, and shifts between like compounds should be surer. On the molecules by which we chose the PAW files, r²SCAN's shifts differed on average from those of all-electron PySCF, whose whole core relaxes, by 0.04 eV for Ga (2%; 4 molecules; 0.29 eV in the final-state part alone), 0.05 eV for C (1%; 10 molecules; 0.03 eV in the final-state part alone) and 0.04 eV for N (1%; 8 molecules; 0.02 eV in the final-state part alone). A line also depends on its structure: bonds 0.02 Å shorter moved one molecule's Hf 4f by 0.22 eV.", "lines": [{"line": "Ga 2p3/2", "atom": "Ga1", "which_is": "Ga bonded to 3 N", "atoms_like_it_with_itself": 1, "bond_lengths_ang": {"N": [1.83, 1.83, 1.83]}, "binding_energy_eV": {"r²SCAN": 1122.41, "HSE06": 1122.51, "RPBE": 1122.26, "PBEsol": 1122.28}, "shifts": [{"from": "free GaMe3's Ga bonded to 3 C", "eV": {"r²SCAN": -0.75, "HSE06": -0.65, "RPBE": -0.75, "PBEsol": -0.8}, "initial-state_part_in_r²SCAN_eV": -0.25, "final-state_part_in_r²SCAN_eV": -0.5}], "in_r²SCAN": {"bader_charge_without_and_with_the_hole_e": [1.57, 1.82]}}, {"line": "C 1s", "atom": "C2", "which_is": "C bonded to 3 H and C", "atoms_like_it_with_itself": 6, "bond_lengths_ang": {"H": [1.09, 1.09, 1.09], "C": [1.53]}, "binding_energy_eV": {"r²SCAN": 290.06, "HSE06": 290.09, "RPBE": 290.01, "PBEsol": 290.08}, "shifts": [{"from": "free CH4's C bonded to 4 H", "eV": {"r²SCAN": -0.78, "HSE06": -0.75, "RPBE": -0.83, "PBEsol": -0.76}, "initial-state_part_in_r²SCAN_eV": 0.1, "final-state_part_in_r²SCAN_eV": -0.88}], "in_r²SCAN": {"bader_charge_without_and_with_the_hole_e": [-0.02, -1.09], "range_of_the_like_atoms'_initial-state_shifts_from_this_one_eV": [-0.02, 0.09]}}, {"line": "C 1s", "atom": "C3", "which_is": "C bonded to 2 H, N and C", "atoms_like_it_with_itself": 6, "bond_lengths_ang": {"H": [1.1, 1.1], "N": [1.45], "C": [1.52]}, "binding_energy_eV": {"r²SCAN": 290.86, "HSE06": 290.89, "RPBE": 290.78, "PBEsol": 290.9}, "shifts": [{"from": "free CH4's C bonded to 4 H", "eV": {"r²SCAN": 0.02, "HSE06": 0.05, "RPBE": -0.06, "PBEsol": 0.06}, "initial-state_part_in_r²SCAN_eV": 1.1, "final-state_part_in_r²SCAN_eV": -1.08}], "in_r²SCAN": {"bader_charge_without_and_with_the_hole_e": [0.4, -0.73], "range_of_the_like_atoms'_initial-state_shifts_from_this_one_eV": [-0.04, 0.09]}}, {"line": "N 1s", "atom": "N4", "which_is": "N bonded to 2 C and Ga", "atoms_like_it_with_itself": 3, "bond_lengths_ang": {"C": [1.45, 1.45], "Ga": [1.83]}, "binding_energy_eV": {"r²SCAN": 403.1, "HSE06": 403.14, "RPBE": 403.04, "PBEsol": 403.29}, "shifts": [{"from": "free NH3's N bonded to 3 H", "eV": {"r²SCAN": -2.42, "HSE06": -2.38, "RPBE": -2.48, "PBEsol": -2.23}, "initial-state_part_in_r²SCAN_eV": -0.11, "final-state_part_in_r²SCAN_eV": -2.31}], "in_r²SCAN": {"bader_charge_without_and_with_the_hole_e": [-1.32, -1.19], "range_of_the_like_atoms'_initial-state_shifts_from_this_one_eV": [0.0, 0.07]}}], "agreement_of_the_functionals": {"shifts_whose_sign_they_agree_on": 3, "shifts_whose_sign_they_disagree_on": 0, "other_shifts_within_0.1_eV_of_zero_in_one_or_more": 1, "their_mean_span": "0.15 eV, or 15% of the shifts' mean size"}, "structure": {"about": "In Å. The atoms with lines are numbered.", "atoms": ["Ga1 0.00 0.00 0.00", "C2 -2.91 1.94 -1.26", "C3 -0.50 -1.56 2.41", "N4 -0.37 -0.26 1.77", "C 1.14 0.82 3.45", "C -0.19 0.85 2.69", "C -1.25 -2.56 1.55", "H 1.23 -0.08 4.06", "H 1.22 1.68 4.12", "H 1.98 0.84 2.75", "H -0.25 1.78 2.13", "H -1.02 0.86 3.42", "H 0.47 -1.99 2.70", "H -1.05 -1.41 3.35", "H -1.34 -3.52 2.06", "H -2.26 -2.19 1.32", "H -0.74 -2.73 0.60", "C 1.64 2.19 -1.74", "C 0.13 2.23 -1.83", "N -0.50 1.64 -0.66", "C -1.77 2.21 -0.28", "H 2.10 2.62 -2.64", "H 1.99 2.75 -0.87", "H 2.01 1.16 -1.65", "H -0.20 3.27 -1.89", "H -0.19 1.76 -2.77", "H -2.05 1.82 0.70", "H -1.66 3.30 -0.16", "H -2.66 2.31 -2.26", "H -3.83 2.42 -0.94", "H -3.09 0.86 -1.34", "C 3.26 -1.60 -0.61", "C 1.84 -2.12 -0.40", "N 0.81 -1.30 -1.00", "C 0.76 -1.33 -2.45", "C -0.66 -1.20 -2.98", "H 3.49 -1.51 -1.68", "H 4.00 -2.27 -0.16", "H 3.38 -0.61 -0.16", "H 1.77 -3.14 -0.80", "H 1.65 -2.19 0.68", "H 1.39 -0.55 -2.92", "H 1.18 -2.29 -2.78", "H -1.28 -2.02 -2.62", "H -0.68 -1.20 -4.07", "H -1.12 -0.26 -2.64"]}, "run_times": ["the ground state of a molecule in VASP, in PBEsol and then RPBE and then r²SCAN and then HSE06 (46 atoms): 443 s on 16 vCPUs (Intel Xeon).", "a core hole of a molecule in VASP, in PBEsol and then RPBE and then r²SCAN and then HSE06, 4 runs (46 atoms): 369 to 2,092 s each on 16 vCPUs (AMD EPYC, Intel Xeon)."]}